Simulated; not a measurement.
{"formula": "NaAs", "space_group": "P2_12_12_1", "property": "Bader charges", "method": {"name": "r²SCAN, with Bader's analysis of the density", "program": "our DFT code", "known_error": "In our tests on over 100 crystals, our DFT code's and VASP's mean charges of an element differed by 0.01 e in the median, and by about 0.3 e at most, in perchlorates, where our DFT code's match a calculation with all the electrons."}, "notes": ["Sites are numbered by element in the order of the structure's list, and are given only where an element's atoms differ by 0.05 e or more.", "A Bader charge is not an oxidation state: in a salt it's usually smaller, and in an alloy it also counts how the atoms share the space.", "Our own script averages the atoms' charges, and gives any maximum of the density on a bond between two like atoms of a non-metal or metalloid to those atoms."], "structure": {"cell": {"a": 5.906, "b": 6.24, "c": 10.468}, "sites": [["Na", "4a", 0.1133, 0.1003, 0.4225], ["Na", "4a", 0.1534, 0.3386, 0.7937], ["As", "4a", 0.1153, 0.5379, 0.5392], ["As", "4a", 0.1536, 0.1699, 0.1268]], "relaxed_in": "r²SCAN", "starting_structure": "a calculated one from the Materials Project"}, "values": {"mean_charges_e": {"Na": 0.83, "As": -0.83}, "charges_of_unlike_sites_e": {"As1": -0.88, "As2": -0.78}, "mean_basin_volumes_Å3": {"Na": 10.4, "As": 37.8}}, "ground_state": {"method": "r²SCAN", "program": "our DFT code", "energy_above_hull_meV_per_atom": 0, "magnetic_order": "none"}, "notes_on_the_results": {"notes": ["The remaining notes are on the crystal's structure and ground state.", "At its size, the gap in r²SCAN is typically 20 to 40% too narrow, by our tests, and can be under half the real one."]}, "run_times": {"this_property": ["Our DFT code, r²SCAN single point with Bader charges (16 atoms, 100 k-points): 40 s on 4 vCPUs (AMD EPYC)."]}}